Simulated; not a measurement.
{"formula": "Cs2VCl3F", "space_group": "Immm", "property": "effective masses", "method": {"name": "r²SCAN+U+rVV10 without spin–orbit coupling or phonons, as the bare bands' conductivity masses, averaged over each edge's carriers at 300 K", "program": "The DFT code and BoltzTraP2 26.3.1"}, "notes": ["A carrier's mass is the harmonic mean over directions.", "The distance to the next band is the least at one k-point, among the states within 0.1 eV of the edge.", "The moments are held in their order, which a real crystal may have lost at 300 K. Another order, even of nearly the same energy, can halve or double a heavy mass.", "Values are capped at 50 mₑ. A heavier mass is only rough, and the interpolation's noise can make it far too light.", "These masses can depend strongly on the U, and with the same U two codes differed by a quarter in one of our tests. Real carriers in such a crystal may hop as small polarons, which are left out.", "The remaining notes are on the crystal's structure and ground state.", "In our tests on five chlorides and bromides, the gap in r²SCAN with a U was up to 1.5 eV too narrow. We have tested no fluoride, whose gap may be several eV too narrow.", "r²SCAN+U+rVV10 can choose the wrong magnetic order, or give one to a crystal that really has none."], "caution": "Some of these results are doubtful; see the notes after them.", "structure": {"cell": {"a": 4.27, "b": 5.221, "c": 17.134}, "sites": [["Cs", "4i", 0, 0, 0.3511], ["V", "2a", 0, 0, 0], ["Cl", "2d", 0.5, 0, 0.5], ["Cl", "4i", 0, 0, 0.1472], ["F", "2b", 0, 0.5, 0.5]], "relaxed_in": "r²SCAN+U+rVV10 (U = 1 eV on V)", "starting_structure": "a calculated one from the Alexandria database"}, "values": {"electron_mass_mₑ": 1.5, "electron_masses_by_direction_mₑ": {"along b": 0.52, "along a": "over 50", "along c": "over 50"}, "electron_density_of_states_mass_mₑ": 6.9, "effective_density_of_conduction_states_at_300_K_per_cm3": 4.6e+20, "distance_to_the_next_conduction_band_of_its_spin_eV": 0.56, "hole_mass_mₑ": "over 50", "hole_masses_by_direction_mₑ": {"along b": "over 50", "along a": "over 50", "along c": "over 50"}, "hole_density_of_states_mass_mₑ": 29, "effective_density_of_valence_states_at_300_K_per_cm3": 3.9e+21, "distance_to_the_next_valence_band_of_its_spin_eV": 0.03}, "ground_state": {"method": "r²SCAN+U+rVV10", "program": "dft", "energy_above_hull_meV_per_atom": 62, "magnetic_order": "antiferromagnetic"}, "notes_on_the_results": {"notes": ["Electrons: 0.52 mₑ along b, 73 along a and 940 along c, with a harmonic mean of 1.55. Their density-of-states mass, with all bands and valleys, is 6.91 mₑ. At the edge's own wavevector, the next band of its spin lies 0.59 eV higher. Among the states within 0.1 eV of the edge, that vertical distance falls to about 0.56 eV.", "Holes: 130 mₑ along b, 210 along a and 670 along c, with a harmonic mean of 220. Their density-of-states mass, with all bands and valleys, is 28.8 mₑ. At the edge's own wavevector, the next band of its spin lies 0.20 eV lower. Among the states within 0.1 eV of the edge, that vertical distance falls to about 0.03 eV.", "The magnetic cell is twice as large as the crystal's primitive cell. That folds the bands, so the next band can be the same one, brought from another wavevector."], "on_the_method": {"known_error": "We have no test on magnets or on bands as narrow as its holes', whose masses depend strongly on the functional and the U, and whose real carriers often hop as small polarons."}}, "run_times": {"this_property": ["r²SCAN+U+rVV10 single point with band energies, 6 runs (14 atoms, 144 k-points, spin-polarised): from 30 s (bands at 48 k-points) to 76 s (bands at 286 k-points) on 16 vCPUs (Intel Xeon), summing to 5.2 min.", "BoltzTraP2, band interpolation and Boltzmann transport (14 atoms, 8 bands, 714 irreducible k-points): 23 s on 4 vCPUs (AMD EPYC).", "Together these used 85 vCPU-minutes."]}}